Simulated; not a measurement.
{"formula": "CaMn2Bi2", "space_group": "P-3m1", "property": "effective masses", "method": {"name": "r²SCAN+rVV10 without spin–orbit coupling or phonons, as the bare bands' conductivity masses, averaged over each edge's carriers at 300 K", "program": "The DFT code and BoltzTraP2 26.3.1", "known_error": "We have no test on magnets, whose masses depend strongly on the functional."}, "notes": ["A carrier's mass is the harmonic mean over directions.", "The distance to the next band is the least at one k-point, among the states within 0.1 eV of the edge.", "Spin–orbit coupling splits a degenerate valence top, and can make the holes' density-of-states mass lighter.", "The moments are held in their order, which a real crystal may have lost at 300 K. Another order, even of nearly the same energy, can halve or double a heavy mass.", "The remaining notes are on the crystal's structure and ground state.", "The ground state's two gaps alone don't show whether spin–orbit coupling has inverted the bands.", "Without spin–orbit coupling, the gap in r²SCAN+rVV10 of a compound of Pb, Bi or Po can be far wider than the real one, as it is in PbTe and Bi₂Te₃.", "With spin–orbit coupling a gap in r²SCAN+rVV10 is usually too narrow, unless the bands are inverted, so it needn't be nearer the real one than the gap without.", "r²SCAN+rVV10 can choose the wrong magnetic order, or give one to a crystal that really has none."], "caution": "Some of these results are doubtful; see the notes after them.", "structure": {"cell": {"a": 4.596, "c": 7.561}, "sites": [["Ca", "1a", 0, 0, 0], ["Mn", "2d", "1/3", "2/3", 0.3834], ["Bi", "2d", "1/3", "2/3", 0.7519]], "relaxed_in": "r²SCAN+rVV10", "starting_structure": "a calculated one from the Materials Project"}, "values": {"electron_mass_mₑ": 0.96, "electron_masses_by_direction_mₑ": {"in the ab plane": 0.75, "along c": 2.1}, "electron_density_of_states_mass_mₑ": 3.0, "effective_density_of_conduction_states_at_300_K_per_cm3": 1.3e+20, "conduction_bottom_at": "M", "distance_to_the_next_conduction_band_of_its_spin_eV": 0.54, "hole_mass_mₑ": 0.39, "hole_masses_by_direction_mₑ": {"in the ab plane": 0.29, "along c": 1.1}, "hole_density_of_states_mass_mₑ": 0.74, "effective_density_of_valence_states_at_300_K_per_cm3": 1.6e+19, "valence_top_at": "Γ", "distance_to_the_next_valence_band_of_its_spin_eV": 0.0}, "ground_state": {"method": "r²SCAN+rVV10", "program": "dft", "energy_above_hull_meV_per_atom": 8, "magnetic_order": "antiferromagnetic"}, "notes_on_the_results": {"notes": ["Spin–orbit coupling, which is left out, takes much of r²SCAN+rVV10's gap, so the real masses may be far from these, and even several times lighter.", "Two bands of one spin meet at the valence top, to within 5 meV.", "The gap of these bands, 0.46 eV, is well under HSE06's, 0.90, but HSE06 can overstate the gaps of such compounds, so either may be the nearer.", "The real crystal may be a metal, without these band edges."]}, "run_times": {"this_property": ["r²SCAN+rVV10 single point with band energies, 6 runs (5 atoms, 384 k-points, spin-polarised): from 12 s (bands at 54 k-points) to 17 s (bands at 320 k-points) on 16 vCPUs (AMD EPYC), summing to 87 s.", "BoltzTraP2, band interpolation and Boltzmann transport (5 atoms, 6 bands, 796 irreducible k-points): 35 s on 4 vCPUs (AMD EPYC).", "Together these used 26 vCPU-minutes."]}}